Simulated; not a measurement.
{"formula": "C8H6Br2Cl2CuN4", "space_group": "P2_1/c", "property": "Bader charges", "method": {"name": "r²SCAN+rVV10, with Bader's analysis of the density", "program": "our DFT code", "known_error": "In our tests on over 100 crystals, our DFT code's and VASP's mean charges of an element differed by 0.01 e in the median, and by about 0.3 e at most, in perchlorates, where our DFT code's match a calculation with all the electrons."}, "notes": ["Sites are numbered by element in the order of the structure's list, and are given only where an element's atoms differ by 0.05 e or more.", "A Bader charge is not an oxidation state: in a salt it's usually smaller, and in an alloy it also counts how the atoms share the space.", "Our own script averages the atoms' charges, and gives any maximum of the density on a bond between two like atoms of a non-metal or metalloid to those atoms.", "The remaining notes are on the crystal's structure and ground state.", "r²SCAN binds monovalent Cu in halides too weakly against divalent Cu and the metal, by 0.3 to 0.5 eV for each Cu atom in our tests against measurement. So it makes the real CuCl, CuBr and CuI unstable, and halides with less Cu too stable.", "Without a U, the gap in r²SCAN+rVV10 of a compound with moments on an open d shell can be several times too narrow.", "r²SCAN+rVV10 can choose the wrong magnetic order, or give one to a crystal that really has none."], "structure": {"cell": {"a": 3.821, "b": 9.99, "c": 15.998, "beta": 97.86}, "sites": [["Cu", "2a", 0, 0, 0], ["C", "4e", 0.0057, 0.1236, 0.8322], ["C", "4e", 0.0133, 0.7279, 0.7257], ["C", "4e", 0.14, 0.7296, 0.0674], ["C", "4e", 0.1698, 0.6294, 0.1285], ["N", "4e", 0.0523, 0.6468, 0.5883], ["N", "4e", 0.1009, 0.6479, 0.206], ["H", "4e", 0.0434, 0.2114, 0.7105], ["H", "4e", 0.0695, 0.0225, 0.8152], ["H", "4e", 0.1867, 0.7117, 0.0032], ["Br", "4e", 0.435, 0.1324, 0.0882], ["Cl", "4e", 0.3026, 0.029, 0.6023]], "relaxed_in": "r²SCAN+rVV10", "starting_structure": "a measured one from the Crystallography Open Database"}, "values": {"mean_charges_e": {"Cu": 0.96, "C": 0.6, "N": -1.28, "H": 0.15, "Br": -0.56, "Cl": -0.2}, "charges_of_unlike_sites_e": {"C1": 0.51, "C2": 0.57, "C3": 0.59, "C4": 0.73}, "mean_basin_volumes_Å3": {"Cu": 11.3, "C": 9.5, "N": 14.2, "H": 5.3, "Br": 33.4, "Cl": 29.6}}, "ground_state": {"method": "r²SCAN+rVV10", "program": "our DFT code", "energy_above_hull_meV_per_atom": 286, "magnetic_order": "antiferromagnetic"}, "run_times": {"this_property": ["Our DFT code, r²SCAN+rVV10 single point with Bader charges (92 atoms, 36 k-points, spin-polarised): 3.5 min on 16 vCPUs (AMD EPYC)."]}}